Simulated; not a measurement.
{"formula": "YVO4", "space_group": "I4_1/amd", "property": "phonon spectrum", "method": {"name": "harmonic phonons by finite displacements in r²SCAN", "program": "The DFT code for the forces and phonopy 4.13 for the interpolation, with our own scripts for the force constants and sums", "known_error": "In our tests of r²SCAN on insulators without moments, the highest optical frequency at Γ, without any longitudinal shift, was typically 1.3% from the measured one (91 crystals) and the entropy at 298 K 1.2% (62), with nine in ten within about 6 and 4%, but one soft polar mode was 30% too low."}, "notes": ["The force constants are from frozen waves at 4 distinct wavevectors, on a superlattice that is at least 11 Å across.", "The LO–TO splitting is from Born charges and ε∞ found by perturbation theory with r²SCAN.", "The optical frequencies at Γ are without the shift of the longitudinal modes.", "The sums over the modes are given whether or not the crystal survives to each temperature, and leave out anharmonicity and thermal expansion.", "An instability between the calculated wavevectors could be missed, as could a weak one to a uniform strain.", "The Debye temperature is that of a Debye spectrum with the same mean frequency, and can lie far from the usual one, which rests on the sound waves.", "The dispersion's lines are in the reciprocal axes of the conventional cell, and run from Γ up to the wave that doubles the primitive cell. A point with * is interpolated, which is least sure for the lowest branches, and can make a real mode imaginary. At ζ = 0 the longitudinal modes have their shift for that direction.", "Wavevectors q are in the reciprocal axes of the conventional cell.", "The remaining notes are on the crystal's structure and ground state.", "In our tests on thirteen oxides of pentavalent V, the gap in r²SCAN was from 13% narrower than the measured one to 30% wider, and more often wider."], "caution": "The crystal's structure or ground state is in some doubt; see the notes after the results.", "structure": {"origin_choice": 2, "cell": {"a": 7.129, "c": 6.284}, "sites": [["Y", "4a", 0, 0.75, 0.125], ["V", "4b", 0, 0.25, 0.375], ["O", "16h", 0, 0.066, 0.2014]], "relaxed_in": "r²SCAN", "starting_structure": "a measured one from the Crystallography Open Database"}, "values": {"has_imaginary_modes": false, "highest_frequency_cm-1": 970, "optical_frequencies_at_gamma_cm-1": [92, 138, 138, 159, 164, 164, 180, 197, 197, 232, 257, 257, 262, 262, 265, 266, 312, 312, 349, 381, 390, 390, 453, 455, 489, 793, 793, 822, 830, 849, 849, 898, 914], "highest_longitudinal_frequency_at_gamma_cm-1": 968, "frequencies_at_zone_boundary_cm-1": {"q = (0, 0, 1)": [62, 62, 125, 125, 151, 151, 176, 176, 183, 183, 191, 191, 248, 248, 267, 267, 271, 271, 291, 291, 297, 297, 375, 375, 412, 412, 488, 488, 786, 786, 862, 862, 896, 896, 907, 907], "q = (1/2, 0, 1/2)": [89, 105, 125, 133, 136, 138, 164, 167, 195, 205, 216, 221, 238, 254, 258, 262, 268, 287, 291, 312, 331, 333, 346, 368, 399, 419, 458, 510, 800, 804, 805, 843, 853, 900, 905, 963], "q = (1/2, 1/2, 0)": [97, 97, 139, 139, 166, 166, 170, 170, 173, 173, 205, 205, 230, 230, 254, 254, 263, 263, 306, 306, 340, 340, 340, 340, 431, 431, 473, 473, 813, 813, 839, 839, 894, 894, 918, 918]}, "dispersion_cm-1": {"(ζ, 0, 0)": {"ζ = 0": [0, 0, 0, 92, 138, 138, 159, 164, 164, 180, 197, 223, 232, 257, 257, 262, 265, 266, 309, 312, 312, 349, 381, 390, 390, 453, 455, 489, 793, 822, 830, 849, 849, 898, 914, 941], "ζ = 1/2*": [54, 74, 123, 131, 148, 151, 167, 172, 176, 176, 191, 224, 228, 244, 257, 260, 260, 270, 281, 305, 325, 339, 346, 385, 405, 440, 462, 494, 792, 816, 834, 857, 877, 897, 906, 932], "ζ = 1": [62, 62, 125, 125, 151, 151, 176, 176, 183, 183, 191, 191, 248, 248, 267, 267, 271, 271, 291, 291, 297, 297, 375, 375, 412, 412, 488, 488, 786, 786, 862, 862, 896, 896, 907, 907]}, "(ζ, ζ, 0)": {"ζ = 0": [0, 0, 0, 92, 138, 138, 159, 164, 164, 180, 197, 223, 232, 257, 257, 262, 265, 266, 309, 312, 312, 349, 381, 390, 390, 453, 455, 489, 793, 822, 830, 849, 849, 898, 914, 941], "ζ = 1/4*": [51, 78, 101, 113, 141, 143, 162, 168, 173, 177, 203, 223, 234, 239, 253, 253, 273, 277, 292, 316, 317, 336, 372, 373, 399, 451, 457, 487, 799, 821, 830, 849, 867, 901, 907, 937], "ζ = 1/2": [97, 97, 139, 139, 166, 166, 170, 170, 173, 173, 205, 205, 230, 230, 254, 254, 263, 263, 306, 306, 340, 340, 340, 340, 431, 431, 473, 473, 813, 813, 839, 839, 894, 894, 918, 918]}, "(0, 0, ζ)": {"ζ = 0": [0, 0, 0, 92, 138, 138, 159, 164, 164, 180, 197, 197, 257, 257, 262, 262, 265, 266, 312, 312, 349, 357, 381, 390, 390, 455, 456, 489, 793, 793, 830, 849, 849, 898, 914, 968], "ζ = 1/2*": [74, 74, 102, 102, 113, 139, 139, 180, 197, 201, 225, 225, 227, 265, 265, 277, 283, 292, 292, 320, 320, 325, 348, 348, 388, 421, 460, 519, 802, 802, 812, 841, 841, 902, 905, 967], "ζ = 1": [62, 62, 125, 125, 151, 151, 176, 176, 183, 183, 191, 191, 248, 248, 267, 267, 271, 271, 291, 291, 297, 297, 375, 375, 412, 412, 488, 488, 786, 786, 862, 862, 896, 896, 907, 907]}}, "density_of_states": {"bin_width_cm-1": 50, "percent_of_modes": [0, 3, 12, 13, 9, 15, 9, 6, 4, 4, 1, 0, 0, 0, 0, 2, 9, 4, 6, 1]}, "mean_frequency_cm-1": 391, "mean_frequency_by_element_cm-1": {"Y": 182, "V": 432, "O": 432}, "debye_temperature_of_the_mean_frequency_K": 749, "widest_gap_cm-1": 267, "branch_groups": [{"branches": 28, "range_cm-1": [0, 519], "kinetic_energy_percent": {"O": 64, "Y": 21, "V": 15}}, {"branches": 8, "range_cm-1": [786, 970], "kinetic_energy_percent": {"O": 76, "V": 23}}], "zero_point_energy_meV_per_atom": 72.6, "vibrational_free_energy_meV_per_atom": {"50 K": 72, "100 K": 71, "200 K": 62, "298 K": 46, "600 K": -38, "1000 K": -205}, "vibrational_entropy_J_per_K_mol_atoms": {"50 K": 0.9, "100 K": 4.4, "200 K": 12.5, "298 K": 19.2, "600 K": 33.7, "1000 K": 45.6}, "isochoric_heat_capacity_J_per_K_mol_atoms": {"50 K": 2.5, "100 K": 8.1, "200 K": 15.0, "298 K": 18.4, "600 K": 22.6, "1000 K": 24.0}, "isochoric_specific_heat_at_298_K_J_per_g_K": 0.542, "mean_on_site_force_constant_N_per_m": {"Y": 207, "V": 821, "O": 246}, "rms_displacement_along_one_axis_at_298_K_Å": {"Y": 0.069, "V": 0.067, "O": 0.096}, "rms_displacement_along_one_axis_at_0_K_Å": {"Y": 0.035, "V": 0.037, "O": 0.061}, "rms_displacement_by_axis_at_298_K_Å": {"Y": {"c": 0.065, "perpendicular to c": 0.071}, "V": {"c": 0.059, "perpendicular to c": 0.07}, "O": {"c": 0.086, "perpendicular to c": 0.1}}}, "measured": ["The measured highest Raman-active phonon that isn't an LO mode is 891 cm⁻¹, by Raman spectroscopy (quoted by Errandonea and Garg, arXiv:1805.12418, 2018).", "A measured frequency includes anharmonicity, which a harmonic one leaves out, and a mode that the measurement doesn't see can lie higher.", "Measured: heat capacity 115 J/(mol K) (zircon, 298 K).", "Measured: heat capacity 104 J/(mol K) (single crystal, 300 K).", "Measured: highest zone-centre phonon 891.1 cm⁻¹ (Raman).", "Measured: highest zone-centre phonon 892 cm⁻¹ (Raman scattering)."], "ground_state": {"method": "r²SCAN", "program": "dft", "energy_above_hull_meV_per_atom": 0, "magnetic_order": "none"}, "notes_on_the_results": {"notes": ["The zone's boundary is listed only where a wave doubles the cell. The softest mode there has 48% of its kinetic energy on Y, 27% on O and 26% on V, and moves the atoms mostly perpendicular to c.", "The remaining notes are on the crystal's structure and ground state.", "Only estimates put some other structures of this formula higher, so one may still be lower. They rest on stored DFT results in the DFT code's r²SCAN and the DFT code's r²SCAN+rVV10, shifted by a fit to the scale of the DFT code's r²SCAN. Only the shift depends on structures that a learned potential relaxed."]}, "run_times": {"this_property": ["r²SCAN single point, 9 runs (12 atoms, 128 k-points): 13 to 44 s each on 4 vCPUs (Intel Xeon), summing to 4.8 min.", "r²SCAN single point, 19 runs (24 atoms, 64 k-points): 11 to 24 s each on 16 vCPUs (Intel Xeon), summing to 5.2 min.", "r²SCAN DFPT permittivity and Born charges with their ground state (12 atoms, 4×4×4 k-mesh, further k-points of its own for the field's response): 10 s on 4 vCPUs (Intel Xeon 6975P-C).", "phonopy, phonon spectrum and thermal properties from given force constants (12 atoms): 10 s on 4 vCPUs (Intel Xeon).", "phonopy, phonon density of states from given force constants (12 atoms): 6 s on 4 vCPUs (Intel Xeon).", "phonopy, phonon dispersion from given force constants (12 atoms): 2 s on 4 vCPUs (Intel Xeon).", "Together these used 1.7 vCPU-hours."]}}